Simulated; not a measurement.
{"formula": "MnCoGe", "space_group": "P4/nmm", "property": "electric field gradients and quadrupole couplings", "method": {"name": "r²SCAN", "program": "dft", "known_error": "In our tests on 74 crystals, none a known magnet or with a U, 83 quadrupole couplings lay typically 10% from the measured ones, but small ones can be far off, and in four salts with nearly degenerate d orbitals Fe's Mössbauer splittings were mostly 1.6 to 3 times too large."}, "notes": ["The gradients are for atoms at rest. Vzz is the tensor's principal value of largest size. A coupling is the size of eQVzz/h, for the isotope's tabulated quadrupole moment Q (Stone, IAEA, INDC(NDS)-0833, 2021).", "The gradients are those of the magnetic state, whose order, uneven filling of the orbitals or slight distortion can give a site a gradient or an asymmetry that the structure's symmetry forbids. Where it makes a site's atoms differ, the largest is given. An NQR line leaves out the hyperfine field of that order, which would split it.", "The remaining notes are on the crystal's structure and ground state.", "r²SCAN puts the magnetic metals Cr, Fe and Co too low in energy beside many of their compounds, so one that has been made can seem unstable, most of all where that element is among its competing phases.", "r²SCAN can give a metal moments that are too large, or that the real one lacks, and can choose the wrong order.", "r²SCAN's large moments on Mn made several metals' volumes over 5% too large in our tests."], "caution": "Some of these results are doubtful; see the notes after them.", "structure": {"origin_choice": 2, "cell": {"a": 3.738, "c": 5.885}, "sites": [["Mn", "2c", 0.25, 0.25, 0.3144], ["Co", "2a", 0.75, 0.25, 0], ["Ge", "2c", 0.25, 0.25, 0.7561]], "relaxed_in": "r²SCAN", "starting_structure": "a calculated one from the Alexandria database"}, "values": {"sites": {"Mn": {"Vzz_1e21_V_per_m2": -3.33, "asymmetry": 0.0, "isotope": "55Mn", "quadrupole_coupling_size_MHz": 26.6, "highest_NQR_line_MHz": 7.98}, "Co": {"Vzz_1e21_V_per_m2": -0.93, "asymmetry": 0.0, "Vzz_axis": "along c", "isotope": "59Co", "quadrupole_coupling_size_MHz": 9.46, "highest_NQR_line_MHz": 2.03}, "Ge": {"Vzz_1e21_V_per_m2": -3.17, "asymmetry": 0.0, "isotope": "73Ge", "quadrupole_coupling_size_MHz": 15.0, "highest_NQR_line_MHz": 2.5}}}, "ground_state": {"method": "r²SCAN", "program": "dft", "energy_above_hull_meV_per_atom": 45, "magnetic_order": "antiferromagnetic"}, "notes_on_the_results": {"notes": ["By Löwdin's projections, Co's d orbitals hold 8.01 electrons, and dxy + dx²−y² − (dxz + dyz)/2 − dz² is −0.08, with z along the axis of Vzz. These counts move charge from anions to cations, so they compare only between sites with like neighbours, and to about 0.03 electron. A positive imbalance makes Vzz more positive, but uneven p orbitals, which aren't counted, often outweigh it.", "At Mn and Ge, a coarser mesh of k-points may change the gradient by up to a quarter, or by 0.04 × 10²¹ V/m² where it is small.", "The remaining notes are on the crystal's structure and ground state.", "The crystal lies 45 meV per atom above another structure of this formula, one built by analogy with a form of MnRhGe, in space group Ima2.", "Another structure of this formula, one from the Materials Project in space group Pnma, lies 24 meV per atom below the crystal."]}, "run_times": {"this_property": ["r²SCAN single point with electric field gradients, 2 runs (12 atoms, spin-polarised): 16 s (588 k-points) and 27 s (1,152 k-points) on 16 vCPUs (AMD EPYC).", "r²SCAN single point (12 atoms, 588 k-points, spin-polarised): 24 s on 16 vCPUs (AMD EPYC).", "Together these used 18 vCPU-minutes."]}}